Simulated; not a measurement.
{"formula": "Nb3WMn8", "space_group": "P3m1", "property": "magnetic moments under pressure", "method": {"name": "r²SCAN, from cells of slightly less and more volume with the shape and atoms relaxed, at 0 K", "program": "dft", "known_error": "In our tests of r²SCAN on three strongly magnetic metals, the net moment's fall with pressure was within 12% of the measured one in two of them, but three times too small in YFe₂, and in 29 crystals whose d ln m/d ln V was 1 or more, another meta-GGA found no magnetic order in half, and typically differed by a factor of two in the rest."}, "notes": ["r²SCAN can give V, Cr or Mn moments that are too large, or that the real metal lacks, and may then make it far too soft. In one test, on ten metals in which a third or more of the atoms were of those elements and had at least 1 μB, three bulk moduli were 24 to 43% below the measured ones, and the rest within 18%.", "The values leave out spin–orbit coupling.", "The remaining notes are on the crystal's structure and ground state.", "A non-collinear magnetic order, of which none was calculated, may be lower.", "r²SCAN can give a metal moments that are too large, or that the real one lacks, and can choose the wrong order."], "caution": "The crystal's structure or ground state is in some doubt; see the notes after the results.", "values": {"log_moment_slope_with_log_volume": 1.68, "hydrostatic_bulk_modulus_GPa": 119}, "structure": {"cell": {"a": 4.987, "c": 8.001}, "sites": [["Nb", "1a", 0, 0, 0], ["Nb", "1a", 0, 0, 0.3666], ["Nb", "1b", "1/3", "2/3", 0.5094], ["W", "1b", "1/3", "2/3", 0.8677], ["Mn", "1c", "2/3", "1/3", 0.4357], ["Mn", "1c", "2/3", "1/3", 0.9355], ["Mn", "3d", 0.4942, 0.5058, 0.1842], ["Mn", "3d", 0.8387, 0.1613, 0.6878]], "relaxed_in": "r²SCAN", "starting_structure": "a calculated one from the Alexandria database"}, "ground_state": {"method": "r²SCAN", "program": "dft", "energy_above_hull_meV_per_atom": 31, "magnetic_order": "antiferromagnetic"}, "notes_on_the_results": {"notes": ["With 2% less and more volume (steps of 0.02 in ln V), and the shape and atoms relaxed, in the same magnetic order, the pressure changes by +2.43 and −2.33 GPa, which is a bulk modulus of 119 GPa. Each 1% of volume changes a by 0.35% and c by 0.30%.", "The integral of the spin density's size, which is 2.16 μB per atom, changes by −3.54% when squeezed and by +3.19% when stretched, so d ln m/d ln V is 1.68.", "The remaining notes are on the crystal's structure and ground state.", "In its magnetic order, a distortion strains the crystal by up to 1.2% and shifts atoms by up to 0.08 Å, which is averaged out in the structure that is given."]}, "run_times": {"this_property": ["r²SCAN relaxation in a fixed cell, 7 runs (24 atoms, 240 k-points, spin-polarised): from 99 s to 7.0 min (both of those: 5 steps) on 16 vCPUs, summing to 28 min."]}}